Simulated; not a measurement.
{"formula": "Pd5In6", "space_group": "Immm", "property": "relaxed structure and formation energy", "method": {"name": "r²SCAN", "program": "dft", "known_error": "On alloys and other crystals with few anions or none in our tests, it missed measured formation enthalpies by 0.05 eV per atom and volumes by 1.5% on average. Its competing phases and elements may have used any of our builds. Put on one zero, their energies agreed within 0.13 meV per atom in nine of ten, but about one magnetic run in fifty ended in another state."}, "notes": ["A learned potential took the relaxation's first steps, and DFT finished it. No distortion of lower symmetry was looked for, except any that an order of spins or orbitals brings, so the crystal may be unstable against one.", "The hull is built from a list of measured and predicted phases of these elements, in the same method. Most of those were relaxed by a learned potential and then loosely by DFT, which in a few left the potential's cell as it was.", "In our tests the cohesive energies of 22 transition metals missed by 0.4 eV per atom on average, and a compound carries its elements' errors in proportion.", "The states at the Fermi level are averaged over about 0.1 eV.", "A label such as Pd1 counts that element's sites, in the structure's order.", "The formation energy is relative to fcc Pd (ferromagnetic in r²SCAN, unlike the real metal; the moments lower that metal by about 10 meV per Pd atom) and tetragonal In.", "Our list of phases has no other structure of this formula, so none was compared."], "structure": {"cell": {"a": 4.565, "b": 6.582, "c": 13.592}, "sites": [["Pd", "2a", 0, 0, 0], ["Pd", "4i", 0, 0, 0.3304], ["Pd", "4j", 0.5, 0, 0.1683], ["In", "4h", 0, 0.2379, 0.5], ["In", "8l", 0, 0.2554, 0.1619]], "relaxed_in": "r²SCAN", "before_relaxation": {"source": "a calculated one from the Alexandria database", "space_group": "Immm", "cell": {"a": 4.627, "b": 6.621, "c": 13.742}, "sites": [["Pd", "2a", 0, 0, 0], ["Pd", "4i", 0, 0, 0.3304], ["Pd", "4j", 0.5, 0, 0.1683], ["In", "4h", 0, 0.2381, 0.5], ["In", "8l", 0, 0.2554, 0.1617]]}}, "values": {"formation_energy_eV_per_atom": -0.543, "energy_above_hull_meV_per_atom": 22, "cohesive_energy_eV_per_atom": 3.72, "band_gap_eV": 0.0, "states_at_fermi_level_per_eV_per_atom": 0.29, "unenhanced_sommerfeld_coefficient_mJ_per_K2_per_mol_of_atoms": 0.69, "density_g_per_cm3": 9.93, "volume_Å3_per_atom": 18.56, "magnetic_order": "none", "dimensions_of_bonding": 3, "is_polar": false, "nearest_neighbours_Å": {"Pd–In": 2.77}, "neighbours": {"Pd1": "8 In (4 at 2.77 and 4 at 2.86 Å) and 4 Pd at 3.23 Å [distorted cuboctahedron]", "Pd2": "8 In (2 at 2.79, 4 at 2.80 and 2 at 2.84 Å) and 4 Pd (2 at 3.17 and 2 at 3.29 Å) [distorted anticuboctahedron]", "Pd3": "8 In (2 at 2.81, 4 at 2.84 and 2 at 2.86 Å) and 6 Pd (2 at 3.17, 2 at 3.23 and 2 at 3.29 Å)", "In1": "6 Pd (2 at 2.79 and 4 at 2.86 Å) and 5 In (1 at 3.13 and 4 at 3.17 Å)", "In2": "7 Pd at 2.77 to 2.84 Å and 6 In at 3.17 to 3.36 Å"}, "lowest_mixture_of_other_formulas": [{"formula": "Pd2In3", "space_group": "P-3m1", "share_of_atoms": 0.714, "formation_energy_eV_per_atom": -0.556, "structure_is_from": "the Materials Project"}, {"formula": "Pd13In9", "space_group": "P-3m1", "share_of_atoms": 0.286, "formation_energy_eV_per_atom": -0.588, "structure_is_by_analogy": true}], "energy_above_that_mixture_meV_per_atom": 22}, "notes_on_the_results": {"notes": ["The relaxed crystal is itself among the listed phases, one from Alexandria.", "No lower state came from starting with parallel spins."]}, "run_times": {"relaxation_and_ground_state": ["The learned potential PET-MAD, first guess at the structure, which DFT may not use (11 atoms): 10 s on 4 vCPUs (Intel Xeon).", "r²SCAN single point, 5 runs (11 atoms): from 11 s (160 k-points, light settings) to 37 s (480 k-points) on 4 vCPUs (AMD EPYC), summing to 99 s.", "r²SCAN relaxation, 2 runs (11 atoms): 12 s (192 k-points, 4 steps) and 19 s (480 k-points, 6 steps) on 16 vCPUs (AMD EPYC).", "r²SCAN single point with band energies (11 atoms, 240 k-points, bands at 171 k-points): 14 s on 16 vCPUs (AMD EPYC).", "Together these used 19 vCPU-minutes."]}}